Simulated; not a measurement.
{"material": "amorphous SiO₂/largely crystalline HfO₂ with an oxide layer of 50% Mo and 50% Tm", "family": "dipole layers between amorphous silica and largely crystalline hafnia", "design": {"dopant": "Mo", "codopant": "Tm", "share": 50}, "added_cations_1e14_per_cm2": {"Mo": 3.63, "Tm": 3.63}, "method": "Learned potentials made this structure. NEP89 quenched the two films, and PET-MAD relaxed them, and then, with every mass set to 25 u, melted the middle of the stack at 5000 K, held it at 3200 K for 4.5 ps, cooled it to 1400 K in 9 ps and then to 100 K, and relaxed it. r²SCAN in our DFT code at 500 eV (PAW, Γ point, dipole correction) then relaxed it for up to 12 steps, towards 0.12 eV/Å. Atoms tagged 0 stayed where the potentials put them, and those tagged 2 moved as one body. The undoped stacks' and crystalline oxides' values were calculated beforehand in our DFT code, with the same PAW files. A threshold shift is the vacuum step of a blank, which is the same stack with a layer of HfO₂, less this stack's. The learned potential is poor for open 4f shells, so it melted Lu in place of Tm, and only the DFT relaxation tells the two apart. There Tm is trivalent, with its 4f electrons held in the core, so their levels are left out of the gap.", "check_against_measurements": "This method missed its check: for six elements, differences between mean shifts were 0.32 V off, where 0.25 was allowed and predicting no change gives 0.44. That supports a large change's direction, and not its size. The other quantities are unchecked. No measured shift was compared for Mo. No measured shift was compared for Tm.", "limits": "There is no silicon channel, gate metal or fixed charge, and the layer was put at the interface by hand. The potentials have no explicit long-range electrostatics. PET-MAD's energies favour large dipoles more than r²SCAN's do, so it probably exaggerates differences between layers. The slab's free faces can set its gap. The melt's height is fixed by an assumed volume for each oxide, which the added thickness mostly repeats.", "note": "This is one small glass. Its step scatters from glass to glass by 0.6 to 1.2 V, depending on the layer, so only the mean of many is a prediction. A state's shares are as our DFT code divides it among the atoms, and another division would give other shares.", "caution": "Some of these results are doubtful; see the notes after them.", "zero_of_the_shifts": "The blank only adds HfO₂ to HfO₂, which should shift nothing, yet its vacuum step lies 0.26 ± 0.05 V from that of the stack with no layer, for an unknown cause. So the zero of these shifts is unsure by about that much, and those from the blank were mostly more negative than the measured ones. This layer's mean shift is negative from the blank and positive from the stack with no layer, so the calculation doesn't show which way it moves a threshold.", "threshold_shift_of_all_cells_V": {"mean": -0.023, "standard_error": 0.073, "cells": 126, "mean_from_the_stack_with_no_layer": 0.239}, "r2SCAN": {"vacuum_step_hafnia_less_silica_eV": -0.805, "slab_gap_eV": 1.981, "highest_filled_state_shares": {"O": 0.95, "Si": 0.0, "Hf": 0.05, "Tm": 0.0, "Mo": 0.0}, "lowest_empty_state_shares": {"O": 0.4, "Si": 0.01, "Hf": 0.02, "Tm": 0.0, "Mo": 0.56}, "threshold_shift_V": -0.813, "largest_force_left_eV_per_angstrom": 0.114, "dopants": {"Mo": {"effective_coordination_number": 4.04, "oxygen_bond_angstrom": 1.789, "share_of_its_oxygens_on_Si": 0.17, "share_of_its_oxygens_on_Hf": 0.5}, "Tm": {"effective_coordination_number": 4.76, "oxygen_bond_angstrom": 2.171, "share_of_its_oxygens_on_Si": 0.47, "share_of_its_oxygens_on_Hf": 0.47}}, "Si_O_Si_bridges": 43, "oxygens_on_one_Si": 10, "O_O_bonds": 0}, "structure_from_the_learned_potentials": {"cell_angstrom": [10.5, 10.5, 30.0], "elements": "O O O O Si O Si O O O O O Si O O Si Si Si O Si Si O O O Si O Si O O Si O O O Si O O O O O Si Si O O Si O O O O O Si Si O O O O O O Si Si O Si O O O Si Si O O Si O O Si O O Hf Hf O O O O O O O O O Hf Hf O Hf O Hf Hf Hf Hf O O Hf O Hf O O O O O O O O Hf Hf O Hf Hf Hf O O O Hf O O O O O O Hf O Hf O O O O O O Hf Hf O O O Hf O O O O Hf Hf O Tm O Mo O O O O O Tm Mo O O Tm O O O Mo Tm O Mo O O O O O", "tags": "10110000110111101011100100001110110111110001000101110100000011100101001011211212112221121211122221221211121222221122222121121111121221211112221211111111111111111111111111", "positions_angstrom": [[3.893, 9.38, 9.925], [8.443, 6.073, 7.806], [5.82, 3.331, 11.304], [10.015, 9.977, 13.872], [9.724, 2.888, 8.287], [2.887, 0.908, 7.992], [4.263, 3.494, 6.96], [10.034, 6.24, 5.796], [1.026, 9.354, 9.925], [1.646, 1.05, 13.215], [4.219, 4.968, 6.293], [9.651, 6.416, 10.416], [3.537, 1.785, 9.237], [2.418, 7.324, 10.377], [1.038, 5.487, 12.141], [7.697, 0.242, 5.817], [1.735, 2.052, 11.937], [8.454, 5.959, 6.173], [8.359, 0.987, 11.807], [2.502, 4.854, 11.849], [5.135, 6.396, 12.014], [3.634, 6.554, 8.155], [2.22, 6.694, 5.99], [0.214, 2.411, 11.565], [1.938, 1.7, 6.905], [7.77, 4.581, 5.583], [6.352, 8.117, 6.077], [4.83, 7.526, 5.932], [7.494, 5.005, 9.831], [5.216, 10.223, 10.366], [8.344, 3.536, 11.739], [3.028, 2.708, 6.204], [8.925, 8.848, 9.041], [8.916, 5.509, 9.243], [8.655, 2.882, 7.1], [9.144, 2.025, 9.528], [6.521, 5.604, 12.254], [4.926, 6.478, 10.409], [2.539, 1.688, 10.553], [9.173, 2.183, 11.153], [7.491, 9.409, 8.46], [9.236, 10.458, 5.374], [0.541, 7.594, 7.891], [2.462, 8.939, 10.594], [6.641, 9.567, 5.345], [3.904, 3.24, 8.552], [10.012, 4.357, 8.922], [6.602, 9.682, 9.769], [6.643, 8.289, 7.66], [3.471, 6.296, 9.71], [7.006, 4.39, 11.24], [2.594, 9.318, 12.12], [7.672, 0.173, 7.451], [9.185, 6.414, 13.115], [0.144, 10.117, 7.658], [0.609, 8.67, 5.49], [5.844, 3.1, 6.789], [0.024, 8.908, 8.739], [0.727, 7.261, 6.291], [7.322, 1.73, 5.265], [10.3, 6.486, 11.902], [3.654, 5.792, 12.607], [2.845, 4.888, 10.269], [1.306, 0.767, 5.733], [0.179, 10.134, 6.028], [0.905, 0.204, 14.398], [0.671, 2.4, 7.706], [2.358, 8.783, 17.703], [3.73, 6.478, 6.557], [7.495, 7.1, 5.531], [4.958, 1.175, 9.698], [7.357, 3.101, 6.171], [6.718, 5.453, 16.84], [2.092, 1.957, 20.774], [7.356, 7.076, 24.307], [0.731, 3.537, 20.488], [4.758, 3.556, 19.103], [8.504, 1.826, 24.735], [0.129, 8.824, 20.98], [8.83, 3.578, 22.922], [7.417, 2.155, 20.363], [2.705, 7.207, 19.938], [3.253, 5.323, 24.732], [0.856, 3.574, 22.729], [0.817, 8.826, 24.687], [8.915, 1.503, 19.19], [1.046, 2.13, 17.406], [8.505, 8.824, 24.735], [6.1, 3.71, 20.614], [6.104, 3.578, 22.722], [5.842, 9.468, 13.814], [3.594, 1.826, 19.375], [0.726, 6.856, 20.543], [7.356, 3.576, 24.308], [3.259, 8.83, 24.731], [6.063, 8.828, 24.676], [4.695, 8.828, 23.202], [7.274, 5.103, 19.581], [9.947, 8.827, 23.213], [3.258, 1.827, 24.731], [10.061, 5.226, 21.074], [3.575, 3.576, 22.914], [7.503, 7.861, 18.094], [4.956, 8.975, 17.57], [9.738, 7.817, 15.494], [3.58, 7.077, 22.922], [2.504, 3.385, 12.488], [4.695, 1.828, 23.201], [7.359, 0.075, 24.308], [0.814, 1.828, 24.69], [9.947, 1.827, 23.214], [2.109, 3.575, 24.312], [6.266, 0.284, 20.672], [5.096, 7.81, 12.752], [8.828, 7.08, 22.917], [6.059, 5.327, 24.679], [2.109, 7.076, 24.312], [6.106, 7.075, 22.72], [0.858, 7.079, 22.728], [2.64, 5.814, 17.501], [3.579, 0.079, 22.915], [0.636, 1.09, 15.724], [1.853, 6.471, 15.015], [2.113, 0.076, 24.313], [3.99, 4.48, 15.301], [6.768, 9.774, 17.789], [0.09, 6.846, 18.703], [10.048, 1.706, 21.006], [2.193, 3.433, 18.799], [0.811, 5.331, 24.68], [4.757, 5.172, 21.074], [8.501, 5.329, 24.731], [4.692, 5.326, 23.204], [3.454, 5.204, 19.479], [6.063, 1.829, 24.675], [5.138, 9.072, 20.838], [1.991, 5.074, 20.767], [3.868, 8.647, 19.288], [7.852, 10.186, 19.544], [8.832, 0.076, 22.922], [0.857, 0.075, 22.732], [6.106, 0.076, 22.722], [1.014, 0.127, 20.603], [9.943, 5.33, 23.207], [5.519, 10.432, 11.968], [6.619, 1.848, 12.514], [10.106, 3.08, 18.664], [9.392, 8.204, 13.834], [0.245, 0.572, 18.71], [4.926, 1.866, 21.08], [4.317, 8.902, 14.853], [2.861, 10.289, 19.877], [4.981, 6.606, 18.767], [2.877, 7.959, 13.592], [6.877, 1.595, 15.712], [5.704, 2.559, 16.432], [5.668, 0.988, 14.264], [3.364, 9.994, 16.418], [1.306, 3.714, 16.05], [7.692, 8.598, 13.588], [2.887, 1.316, 17.493], [2.509, 5.017, 15.891], [0.934, 7.512, 17.017], [5.402, 0.564, 18.86], [6.698, 6.257, 18.315], [1.808, 9.436, 14.914], [7.901, 1.187, 17.329], [0.286, 7.982, 12.436], [6.813, 10.041, 15.776], [7.761, 2.482, 14.503]]}, "structure_after_r2SCAN": {"cell_angstrom": [10.5, 10.5, 30.0], "elements": "O O O O Si O Si O O O O O Si O O Si Si Si O Si Si O O O Si O Si O O Si O O O Si O O O O O Si Si O O Si O O O O O Si Si O O O O O O Si Si O Si O O O Si Si O O Si O O Si O O Hf Hf O O O O O O O O O Hf Hf O Hf O Hf Hf Hf Hf O O Hf O Hf O O O O O O O O Hf Hf O Hf Hf Hf O O O Hf O O O O O O Hf O Hf O O O O O O Hf Hf O O O Hf O O O O Hf Hf O Tm O Mo O O O O O Tm Mo O O Tm O O O Mo Tm O Mo O O O O O", "tags": "10110000110111101011100100001110110111110001000101110100000011100101001011211212112221121211122221221211121222221122222121121111121221211112221211111111111111111111111111", "positions_angstrom": [[3.909, 9.364, 9.871], [8.443, 6.073, 7.806], [5.852, 3.321, 11.282], [9.917, 9.88, 13.723], [9.724, 2.888, 8.287], [2.887, 0.908, 7.992], [4.263, 3.494, 6.96], [10.034, 6.24, 5.796], [1.043, 9.324, 9.912], [1.553, 1.011, 13.202], [4.219, 4.968, 6.293], [9.727, 6.45, 10.359], [3.536, 1.782, 9.233], [2.476, 7.312, 10.434], [1.02, 5.385, 12.117], [7.697, 0.242, 5.817], [1.706, 1.99, 11.918], [8.454, 5.959, 6.173], [8.339, 0.997, 11.817], [2.487, 4.772, 11.811], [5.108, 6.317, 11.988], [3.634, 6.554, 8.155], [2.22, 6.694, 5.99], [0.21, 2.394, 11.515], [1.938, 1.7, 6.905], [7.77, 4.581, 5.583], [6.352, 8.117, 6.077], [4.83, 7.526, 5.932], [7.53, 5.051, 9.875], [5.215, 10.221, 10.338], [8.371, 3.542, 11.75], [3.028, 2.708, 6.204], [8.925, 8.846, 9.035], [8.938, 5.526, 9.24], [8.655, 2.882, 7.1], [9.118, 2.033, 9.521], [6.505, 5.57, 12.288], [4.934, 6.336, 10.376], [2.537, 1.64, 10.541], [9.157, 2.18, 11.147], [7.491, 9.409, 8.46], [9.236, 10.458, 5.374], [0.541, 7.594, 7.891], [2.49, 8.943, 10.57], [6.641, 9.567, 5.345], [3.904, 3.24, 8.552], [10.012, 4.357, 8.922], [6.612, 9.692, 9.764], [6.643, 8.289, 7.66], [3.464, 6.253, 9.702], [7.032, 4.388, 11.26], [2.602, 9.368, 12.082], [7.672, 0.173, 7.451], [9.142, 6.369, 12.992], [0.144, 10.117, 7.658], [0.609, 8.67, 5.49], [5.844, 3.1, 6.789], [0.024, 8.908, 8.739], [0.727, 7.261, 6.291], [7.322, 1.73, 5.265], [10.336, 6.44, 11.865], [3.639, 5.69, 12.571], [2.781, 4.857, 10.222], [1.306, 0.767, 5.733], [0.179, 10.134, 6.028], [0.772, 0.115, 14.324], [0.671, 2.4, 7.706], [2.215, 8.557, 17.57], [3.73, 6.478, 6.557], [7.495, 7.1, 5.531], [4.96, 1.176, 9.68], [7.357, 3.101, 6.171], [6.523, 5.197, 16.727], [1.852, 1.689, 20.695], [7.101, 6.808, 24.212], [0.492, 3.295, 20.419], [4.499, 3.28, 19.026], [8.249, 1.558, 24.64], [-0.116, 8.565, 20.88], [8.575, 3.309, 22.827], [7.171, 1.893, 20.283], [2.472, 6.956, 19.836], [2.999, 5.054, 24.637], [0.601, 3.305, 22.634], [0.562, 8.557, 24.592], [8.689, 1.259, 19.129], [0.81, 1.95, 17.325], [8.25, 8.556, 24.64], [5.848, 3.435, 20.522], [5.85, 3.31, 22.627], [5.719, 9.36, 13.75], [3.34, 1.558, 19.305], [0.493, 6.606, 20.448], [7.101, 3.308, 24.213], [3.005, 8.561, 24.636], [5.808, 8.559, 24.581], [4.441, 8.56, 23.107], [7.023, 4.812, 19.474], [9.692, 8.558, 23.118], [3.004, 1.558, 24.636], [9.822, 4.971, 20.964], [3.32, 3.308, 22.819], [7.305, 7.58, 18.012], [4.797, 8.688, 17.484], [9.596, 7.744, 15.426], [3.325, 6.808, 22.827], [2.5, 3.31, 12.463], [4.44, 1.56, 23.106], [7.104, -0.194, 24.213], [0.56, 1.559, 24.595], [9.692, 1.559, 23.119], [1.854, 3.306, 24.217], [6.021, 0.015, 20.582], [5.001, 7.764, 12.629], [8.573, 6.811, 22.822], [5.804, 5.059, 24.584], [1.854, 6.808, 24.217], [5.851, 6.806, 22.625], [0.603, 6.811, 22.633], [2.466, 5.57, 17.408], [3.324, -0.189, 22.82], [0.368, 0.966, 15.63], [1.716, 6.312, 14.933], [1.859, -0.193, 24.218], [3.89, 4.333, 15.195], [6.586, 9.492, 17.71], [-0.092, 6.6, 18.589], [9.807, 1.446, 20.924], [1.93, 3.2, 18.744], [0.556, 5.062, 24.585], [4.521, 4.909, 20.978], [8.246, 5.061, 24.636], [4.438, 5.057, 23.109], [3.215, 4.946, 19.406], [5.808, 1.561, 24.58], [4.899, 8.806, 20.739], [1.758, 4.833, 20.704], [3.65, 8.378, 19.186], [7.621, 9.93, 19.468], [8.577, -0.192, 22.827], [0.603, -0.193, 22.637], [5.852, -0.193, 22.627], [0.78, -0.137, 20.506], [9.688, 5.061, 23.112], [5.495, 10.413, 11.934], [6.576, 1.826, 12.551], [9.847, 2.84, 18.575], [9.296, 8.13, 13.761], [0.024, 0.342, 18.623], [4.683, 1.59, 20.987], [4.172, 8.777, 14.738], [2.62, 10.007, 19.788], [4.762, 6.328, 18.661], [2.709, 7.867, 13.47], [6.666, 1.424, 15.713], [5.467, 2.324, 16.472], [5.518, 0.876, 14.228], [3.256, 9.826, 16.349], [1.223, 3.5, 15.942], [7.595, 8.518, 13.5], [2.63, 1.1, 17.422], [2.388, 4.834, 15.771], [0.771, 7.29, 16.913], [5.152, 0.277, 18.765], [6.478, 5.982, 18.213], [1.684, 9.359, 14.83], [7.698, 0.94, 17.277], [0.356, 7.882, 12.467], [6.615, 9.855, 15.709], [7.579, 2.388, 14.568]]}, "notes_on_the_results": {"known_limit": "Where our DFT code holds a lanthanide's 4f shell in the core, it uses pslibrary's PAW files with an added f projector. That projector was set by agreement with VASP, so a repeat in VASP isn't wholly independent. "}, "run_times": ["melt and quench of 2 cells with the learned potential PET-MAD, 64 runs (170 atoms): 2,460 to 6,256 s each on 4 vCPUs (AMD EPYC, Intel Xeon).", "r²SCAN relaxation in our DFT code, 127 runs (170 atoms): 142 to 1,276 s each on 16 vCPUs (AMD EPYC, Intel Xeon).", "HSE06 single point in our DFT code, 4 runs (170 atoms): 620 to 1,234 s each on 16 vCPUs (AMD EPYC, Intel Xeon)."]}